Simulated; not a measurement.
{"formula": "ZrAu3Zn2", "space_group": "P-3m1", "property": "electric field gradients and quadrupole couplings", "method": {"name": "r²SCAN", "program": "dft", "known_error": "These runs use's own PAW data, which differ from the ground state's."}, "notes": ["The gradients are for atoms at rest. Vzz is the tensor's principal value of largest size. A coupling is the size of eQVzz/h, for the isotope's tabulated quadrupole moment Q (Stone, IAEA, INDC(NDS)-0833, 2021). A site's number counts its element's sites in the structure's order.", "Spin–orbit coupling is left out, which can move the gradients at and beside Au. In our tests it moved some heavy elements' by next to nothing, and Bi's in Bi₂Se₃ by over half."], "caution": "Some of these results are doubtful; see the notes after them.", "values": {"sites": {"Zr": {"Vzz_1e21_V_per_m2": -1.47, "asymmetry": 0.0, "isotope": "91Zr", "quadrupole_coupling_size_MHz": 6.27, "highest_NQR_line_MHz": 1.88}, "Au1": {"Vzz_1e21_V_per_m2": 8.63, "asymmetry": 0.0, "Vzz_axis": "along c (towards a neighbouring Zn)", "isotope": "197Au", "quadrupole_coupling_size_MHz": 114, "highest_NQR_line_MHz": 57.1}, "Au2": {"Vzz_1e21_V_per_m2": 2.73, "asymmetry": 0.0, "Vzz_axis": "along c (along its bonds to Zn and Zr)", "isotope": "197Au", "quadrupole_coupling_size_MHz": 36.0, "highest_NQR_line_MHz": 18.0}, "Au3": {"Vzz_1e21_V_per_m2": 6.76, "asymmetry": 0.0, "Vzz_axis": "along c (along its bonds to Zn and Zr)", "isotope": "197Au", "quadrupole_coupling_size_MHz": 89.4, "highest_NQR_line_MHz": 44.7}, "Zn1": {"Vzz_1e21_V_per_m2": 5.18, "asymmetry": 0.0, "isotope": "67Zn", "quadrupole_coupling_size_MHz": 15.3, "highest_NQR_line_MHz": 4.58}, "Zn2": {"Vzz_1e21_V_per_m2": -0.34, "asymmetry": 0.0, "isotope": "67Zn", "quadrupole_coupling_size_MHz": 1.02, "highest_NQR_line_MHz": 0.305}, "Zn3": {"Vzz_1e21_V_per_m2": 1.47, "asymmetry": 0.0, "isotope": "67Zn", "quadrupole_coupling_size_MHz": 4.34, "highest_NQR_line_MHz": 1.3}}}, "structure": {"cell": {"a": 4.539, "c": 11.547}, "sites": [["Zr", "2d", "1/3", "2/3", 0.1739], ["Au", "2c", 0, 0, 0.2737], ["Au", "2d", "1/3", "2/3", 0.4279], ["Au", "2d", "1/3", "2/3", 0.928], ["Zn", "1a", 0, 0, 0], ["Zn", "1b", 0, 0, 0.5], ["Zn", "2d", "1/3", "2/3", 0.6731]], "relaxed_in": "r²SCAN", "starting_structure": "a calculated one from the Alexandria database"}, "ground_state": {"method": "r²SCAN", "program": "dft", "energy_above_hull_meV_per_atom": 29, "magnetic_order": "none"}, "notes_on_the_results": {"notes": ["At Au1, a coarser mesh of k-points changes the gradient by 6%.", "By Löwdin's projections in the DFT code, Au1's d orbitals hold 9.66 electrons, and dxy + dx²−y² − (dxz + dyz)/2 − dz² is −0.02, with z along the axis of Vzz; Au2's d orbitals hold 9.75 electrons, and dxy + dx²−y² − (dxz + dyz)/2 − dz² is +0.04, with z along the axis of Vzz; Au3's d orbitals hold 9.62 electrons, and dxy + dx²−y² − (dxz + dyz)/2 − dz² is +0.02, with z along the axis of Vzz. These counts move charge from anions to cations, so they compare only between sites with like neighbours, and to about 0.03 electron. A positive imbalance makes Vzz more positive, but uneven p orbitals, which aren't counted, often outweigh it.", "The gradient at Au1, Au2 and Au3 is less sure than the known error says. Those of linear gold(I) were 11 to 38% too small, and those of square-planar gold(III) up to 1.9 mm/s off, most of all where the measured one is near zero.", "At Zr, Zn1, Zn2 and Zn3, a coarser mesh of k-points may change the gradient by up to a quarter, or by 0.04 × 10²¹ V/m² where it is small."]}, "run_times": {"this_property": ["r²SCAN single point with electric field gradients (12 atoms, 1,125 k-points): 57 s on 4 vCPUs (Intel Xeon).", "r²SCAN single point with electric field gradients on a coarser k-mesh as a check (12 atoms, 605 k-points): 56 s on 4 vCPUs (Intel Xeon).", "r²SCAN single point (12 atoms, 605 k-points): 16 s on 16 vCPUs (AMD EPYC).", "Together these used 12 vCPU-minutes."]}}